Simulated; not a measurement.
{"formula": "Na2LiAlH6", "space_group": "Fm-3m", "property": "refractive index and optical absorption", "method": {"name": "r²SCAN by independent particles, moved to HSE06's gap, without excitons, local fields, phonons or spin–orbit coupling", "program": "dft", "known_error": "In our tests on 54 crystals with direct gaps over 1.2 eV, it missed the refractive index measured below the gap by 3% on average, while Abbe numbers were about a quarter too high, and absorption near the edge was often only half the measured."}, "notes": ["The onsets share the error of HSE06's gap. In our tests on 150 semiconductors to which it gave 1 to 4 eV, HSE06 missed the measured gap by 0.3 eV on average, and was up to about 1 eV too narrow in ionic ones.", "The remaining notes are on the crystal's structure and ground state.", "The gap in r²SCAN is typically 20 to 30% too narrow, by our tests."], "structure": {"cell": {"a": 7.29}, "sites": [["Na", "8c", 0.25, 0.25, 0.25], ["Li", "4a", 0, 0, 0], ["Al", "4b", 0.5, 0.5, 0.5], ["H", "24e", 0.2617, 0, 0]], "relaxed_in": "r²SCAN", "starting_structure": "a calculated one from the Materials Project"}, "values": {"refractive_index_at_long_wavelengths": 1.8, "electronic_permittivity": 3.23, "refractive_index_at_589_nm": 1.84, "abbe_number": 26, "onset_of_direct_absorption_at_1_per_μm_eV": 4.81, "onset_above_band_gap_eV": 1.01, "onset_of_direct_absorption_at_10_per_μm_eV": 6.2, "direct_absorption_at_589_nm_per_μm": 0, "efficiency_of_an_ideal_solar_cell_0.5_μm_thick_by_direct_absorption_percent": 0.0}, "ground_state": {"method": "r²SCAN", "program": "dft", "energy_above_hull_meV_per_atom": 0, "magnetic_order": "none"}, "notes_on_the_results": {"notes": ["Every transition is moved up by 0.41 eV, which makes the least direct gap 3.91 eV, as in HSE06. The band gap in HSE06 is 3.79 eV, and without phonons nothing is absorbed between the two.", "The transition across r²SCAN's least direct gap, at X, is forbidden or nearly so: its Kane energy 2|p|²/m is under 0.01 eV. No transition at that point up to 3.0 eV higher has a mean Kane energy of 1 eV.", "Direct absorption that is under 1 per μm, but can still matter in a thick piece, begins at the least direct gap of 3.91 eV.", "Up to 11 eV, the mean ε₂, smoothed, has a peak of 8.6 at 7.9 eV."]}, "run_times": {"this_property": ["HSE06 single point (10 atoms, 4×4×4 k-mesh): 6 s on 16 vCPUs (AMD EPYC).", "r²SCAN single point with independent-particle optics, 2 runs (10 atoms, 6×6×6 k-mesh): 3 s (1 k-point for the optics, 16 empty bands) and 9 s (25 empty bands) on 4 vCPUs (AMD EPYC).", "Together these used 2.4 vCPU-minutes."]}}